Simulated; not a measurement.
{"formula": "MgGeF6", "space_group": "R-3", "property": "Seebeck coefficient against doping and temperature", "of": {"carriers": "electrons"}, "method": {"name": "Boltzmann equation at a constant relaxation time, on HSE06's bands with spin–orbit coupling, as our own script fitted them to its levels and r²SCAN's", "program": "The DFT code and BoltzTraP2 26.3.1", "known_error": "In our only tests with gaps over 1 eV in r²SCAN, on three oxides and TiCoSb, whose gaps reach 2.2 eV, it fell short of all 14 measured coefficients, typically by a third."}, "notes": ["BoltzTraP2 interpolated the bands from 128 k-points that symmetry leaves distinct, and misses further points near the edges by about 1 meV.", "Each mass is that of one parabolic band with as many electrons and the same conductivity or Seebeck coefficient.", "The values without an axis are for grains of all orientations side by side.", "While one sign of carrier conducts, the coefficient depends on how the relaxation time changes with energy, and not on its length. The second set of values has scattering in proportion to the density of states, which in doped crystals missed measurements by more, nearly always falling short, and sometimes had the wrong sign.", "The highest power factor is sought among the dopings of 10¹⁷ to 10²¹ per cm³ that give the coefficient the carriers' own sign, and leave the Fermi level within 0.5 eV of the gap.", "Doping only moves the Fermi level in the static crystal's bands, which is crude at 10²¹ per cm³. Phonon drag and polarons are left out, and whether the crystal can be so doped or so heated isn't calculated.", "The remaining notes are on the crystal's structure and ground state.", "The gap of a halide in r²SCAN is typically 25 to 35% too narrow, by our tests."], "caution": "Some of these results are doubtful; see the notes after them.", "structure": {"cell": {"a": 5.01, "c": 13.119}, "sites": [["Mg", "3a", 0, 0, 0], ["Ge", "3b", 0, 0, 0.5], ["F", "18f", 0.0183, 0.4027, 0.2458]], "relaxed_in": "r²SCAN", "starting_structure": "a calculated one, made by putting other elements into a structure from the Materials Project or the Crystallography Open Database and relaxing it with the learned potential PET-OMat"}, "values": {"net_doping_per_cm3": [1e+18, 1e+19, 1e+20, 1e+21], "seebeck_coefficient_microvolt_per_K": {"300 K": [-433, -240, -84, null], "600 K": [-524, -327, -147, null], "900 K": [-577, -380, -192, null]}, "seebeck_coefficient_with_scattering_by_density_of_states_microvolt_per_K": {"300 K": [-384, -196, -56, null], "600 K": [-475, -280, -108, null], "900 K": [-527, -330, -147, null]}, "seebeck_coefficient_by_axis_microvolt_per_K": {"a": {"300 K": [-433, -240, -84, null], "600 K": [-523, -327, -147, null], "900 K": [-577, -380, -192, null]}, "c": {"300 K": [-433, -240, -84, null], "600 K": [-524, -327, -147, null], "900 K": [-577, -380, -192, null]}}, "conductivity_over_relaxation_time_1e18_per_ohm_m_s": {"300 K": [0.044, 0.44, 4.3, null], "600 K": [0.043, 0.43, 4.2, null], "900 K": [0.042, 0.42, 4.1, null]}, "conductivity_over_relaxation_time_by_axis_1e18_per_ohm_m_s": {"a": {"300 K": [0.043, 0.43, 4.2, null], "600 K": [0.042, 0.42, 4.1, null], "900 K": [0.041, 0.41, 4.0, null]}, "c": {"300 K": [0.047, 0.47, 4.5, null], "600 K": [0.046, 0.46, 4.5, null], "900 K": [0.045, 0.44, 4.4, null]}}, "fermi_level_above_the_conduction_band_bottom_eV": {"300 K": [-0.06, 0.0, 0.12, null], "600 K": [-0.19, -0.06, 0.1, null], "900 K": [-0.33, -0.15, 0.07, null]}, "conductivity_mass_in_electron_masses": {"300 K": [0.64, 0.64, 0.66, null], "600 K": [0.65, 0.66, 0.67, null], "900 K": [0.67, 0.67, 0.69, null]}, "seebeck_mass_in_electron_masses": {"300 K": [0.63, 0.63, 0.63, null], "600 K": [0.63, 0.63, 0.64, null], "900 K": [0.64, 0.64, 0.64, null]}, "highest_power_factor_over_relaxation_time_1e10_W_per_m_K2_s": {"300 K": 3.3, "600 K": 9.1, "900 K": 16}, "doping_at_that_power_factor_per_cm3": {"300 K": 4e+19, "600 K": 1e+20, "900 K": 2e+20}, "seebeck_coefficient_at_that_power_factor_microvolt_per_K": {"300 K": -130, "600 K": -132, "900 K": -135}, "gap_of_these_bands_eV": 8.72}, "ground_state": {"method": "r²SCAN", "program": "dft", "energy_above_hull_meV_per_atom": 0, "magnetic_order": "none"}, "notes_on_the_results": {"notes": ["The bands are r²SCAN's, corrected by a fit to HSE06's own levels at 59 k-points. Near the edges the fit misses a point that is left out of it by about 2 meV, on average.", "The bands have a gap of 8.72 eV, against a gap of 7.19 eV in r²SCAN with spin–orbit coupling.", "Within 0.3 eV of their bottom, the conduction bands have minima at Γ (one valley).", "A null Seebeck coefficient at one doping is where the Fermi level would lie over 0.5 eV beyond the gap, which wasn't calculated."]}, "run_times": {"this_property": ["r²SCAN+SOC single point with band energies, 3 runs (8 atoms, 98 k-points): from 8 s (bands at 24 k-points) to 11 s (bands at 55 k-points) on 16 vCPUs (Intel Xeon), summing to 29 s.", "r²SCAN+SOC single point with band energies, 2 runs (8 atoms, 98 k-points): 11 s (bands at 14 k-points) and 16 s (bands at 3 k-points) on 4 vCPUs (Intel Xeon).", "Gaussian-process model of a hybrid's correction to the bands, 3 runs: 1 to 2 s each on 4 vCPUs (AMD EPYC), summing to 4 s.", "HSE06+SOC single point with band energies, 2 runs (8 atoms, 4×4×4 k-mesh, light settings): 57 s (bands at 20 k-points) and 82 s (bands at 25 k-points) on 16 vCPUs (Intel Xeon).", "BoltzTraP2, band interpolation and Boltzmann transport (8 atoms, 10 bands, 128 irreducible k-points): 9 s on 4 vCPUs (AMD EPYC).", "BoltzTraP2, band interpolation and search for valleys (8 atoms, 10 bands, 128 irreducible k-points): 4 s on 4 vCPUs (AMD EPYC).", "Together these used 48 vCPU-minutes."]}}